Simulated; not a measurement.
{"formula": "GaSiSe3", "space_group": "P-31m", "property": "relaxed structure and formation energy", "method": {"name": "r²SCAN+rVV10", "program": "dft", "known_error": "On layered crystals in our tests, it missed measured formation enthalpies by 0.08 eV per atom and volumes by 1.9% on average. Its competing phases and elements may have used any of our builds. Put on one zero, their energies agreed within 0.13 meV per atom in nine of ten, but about one magnetic run in fifty ended in another state."}, "notes": ["A learned potential took the relaxation's first steps, and DFT finished it. No distortion of lower symmetry was looked for, except any that an order of spins or orbitals brings, so the crystal may be unstable against one.", "The hull is built from a list of measured and predicted phases of these elements, in the same method. Most of those were relaxed by a learned potential and then loosely by DFT, which in a few left the potential's cell as it was.", "The formation energy is relative to α-Ga, diamond Si and trigonal Se.", "Our list of phases has no other structure of this formula, so none was compared.", "The gap in r²SCAN+rVV10 is typically 20 to 30% too narrow, by our tests."], "structure": {"cell": {"a": 6.315, "c": 6.682}, "sites": [["Ga", "2c", "1/3", "2/3", 0], ["Si", "2e", 0, 0, 0.1688], ["Se", "6k", 0.3505, 0, 0.2493]], "relaxed_in": "r²SCAN+rVV10", "before_relaxation": {"source": "a calculated one from the Alexandria database", "space_group": "P-31m", "cell": {"a": 6.388, "c": 7.379}, "sites": [["Ga", "2c", "1/3", "2/3", 0], ["Si", "2e", 0, 0, 0.1543], ["Se", "6k", 0.3499, 0, 0.2289]]}}, "values": {"formation_energy_eV_per_atom": -0.516, "energy_above_hull_meV_per_atom": 58, "cohesive_energy_eV_per_atom": 3.71, "band_gap_eV": 1.17, "gap_is_direct": false, "least_direct_gap_eV": 1.52, "density_g_per_cm3": 4.82, "volume_Å3_per_atom": 23.08, "magnetic_order": "none", "dimensions_of_bonding": 2, "is_polar": false, "nearest_neighbours_Å": {"Si–Si": 2.26, "Si–Se": 2.28, "Ga–Se": 2.64}, "neighbours": {"Ga": "6 Se at 2.64 Å [GaSe₆ octahedron, angles 85 to 98°]", "Si": "1 Si at 2.26 Å and 3 Se at 2.28 Å [SiSe₃, with angles of 115°]", "Se": "1 Si at 2.28 Å and 2 Ga at 2.64 Å"}, "shortest_distances_of_other_pairs_Å": {"Ga–Ga": 3.65, "Ga–Si": 3.82}, "lowest_mixture_of_other_formulas": [{"formula": "Ga2Se3", "space_group": "Cc", "share_of_atoms": 0.5, "formation_energy_eV_per_atom": -0.694, "structure_is_from": "the Materials Project"}, {"formula": "SiSe2", "space_group": "P2_1/c", "share_of_atoms": 0.45, "formation_energy_eV_per_atom": -0.504, "structure_is_by_analogy": true}, {"formula": "Si", "share_of_atoms": 0.05}], "energy_above_that_mixture_meV_per_atom": 58}, "notes_on_the_results": {"notes": ["Through its 6 Se, Ga shares edges with 3 Ga, and corners with 6 Si. Through its 3 Se, Si shares corners with 6 Ga.", "The strongest bonds, judged by their lengths, form layers, and the shortest contact between those is Se–Se at 3.85 Å.", "The SiSe₂ in the mixture lies 15 meV per atom below a measured form, which is in space group Ibam (COD 2107125).", "No moments survive from a start with parallel spins.", "The band gap is indirect, from a point near k = (0.32, 0.2, 0.12) to Γ. The least direct gap lies at a point near k = (0.64, −0.28, 0.27). Here k is in the reciprocal axes of the conventional cell."]}, "run_times": {"relaxation_and_ground_state": ["The learned potential PET-MAD, first guess at the structure, which DFT may not use (10 atoms): 14 s on 4 vCPUs (AMD EPYC).", "r²SCAN+rVV10 single point (10 atoms, 4×4×4 k-mesh, spin-polarised): 12 s on 4 vCPUs (AMD EPYC).", "r²SCAN+rVV10 relaxation (10 atoms, 4×4×4 k-mesh, 7 steps): 17 s on 4 vCPUs (AMD EPYC).", "r²SCAN+rVV10 relaxation (10 atoms, 192 k-points, 2 steps): 8 s on 16 vCPUs (AMD EPYC).", "r²SCAN+rVV10 single point with band energies, 6 runs (10 atoms, 4×4×4 k-mesh): from 7 s (bands at 10 k-points) to 14 s (bands at 47 k-points) on 4 vCPUs (AMD EPYC), summing to 68 s.", "Together these used 9.5 vCPU-minutes."]}}